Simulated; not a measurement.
{"formula": "CaLa2Cr2Ti2O12", "space_group": "C2", "property": "altermagnetism and spin splitting", "method": {"name": "r²SCAN+U (U = 1 eV on Cr and 1.4 eV on Ti)", "program": "dft", "known_error": "Its classing of a given order agreed with a second analysis for all 137 antiferromagnets in our tests, so it is as sure as the calculated order and structure."}, "notes": ["The remaining notes are on the crystal's structure and ground state.", "r²SCAN+U can choose the wrong magnetic order, or give one to a crystal that really has none."], "structure": {"cell": {"a": 7.53, "b": 7.794, "c": 7.57, "beta": 90.04}, "sites": [["Ca", "2a", 0, 0, 0], ["La", "2a", 0, 0.5025, 0], ["La", "2b", 0, 0.9914, 0.5], ["Cr", "4c", 0.2481, 0.7469, 0.7468], ["Ti", "4c", 0.2479, 0.2474, 0.7432], ["O", "4c", 0.0036, 0.7347, 0.7155], ["O", "4c", 0.0049, 0.2585, 0.2032], ["O", "4c", 0.2079, 0.7483, 0.9959], ["O", "4c", 0.2117, 0.2474, 0.4945], ["O", "4c", 0.2236, 0.9987, 0.7602], ["O", "4c", 0.2262, 0.9969, 0.2389]], "relaxed_in": "r²SCAN+U (U = 1 eV on Cr and 1.4 eV on Ti)", "starting_structure": "a calculated one from the Alexandria database"}, "values": {"is_altermagnet": false, "largest_spin_moment_within_a_sphere_μB": 1.63, "best_other_order_less_best_altermagnet_meV_per_magnetic_atom": -10}, "ground_state": {"method": "r²SCAN+U", "program": "dft", "energy_above_hull_meV_per_atom": 97, "magnetic_order": "antiferromagnetic"}, "notes_on_the_results": {"notes": ["In the calculated order, spins are parallel out to 5.36 Å, and opposed in 2/3 of the Cr–Cr pairs at 5.40 Å and in all at 5.42 Å. The real crystal's pattern can be another.", "It isn't an altermagnet, since a translation takes one spin's atoms to the other's, which makes the two spins' bands the same at every k-point. Of the orders that were searched, the best altermagnet lies 10 meV per Cr higher. That compares the best order of each sort on the structure and k-points of the search's rougher runs, and so leaves out what each gains by relaxing.", "The remaining notes are on the crystal's structure and ground state.", "The crystal's relaxation began in space group P1 with 19 atoms in the primitive cell, and ended within 0.03 Å of the higher symmetry of space group C2.", "In our tests on oxides of tetravalent or pentavalent Cr, so narrow a gap in r²SCAN with a U was typically a quarter of HSE06's. So it may be several times too narrow, though the only one that we could set against measurement was too wide."]}}